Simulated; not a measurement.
{"material": "amorphous Al₆₀Zr₄₀ oxide", "family": "amorphous high-κ oxides", "design": {"base": "Al", "second": "Zr", "second_percent": 40, "third": null, "third_percent": 0, "fourth": null, "fourth_percent": 0, "nitrogen": 0}, "nominal_atomic_percent": {"Al": 22.22, "O": 62.96, "Zr": 14.81}, "method": "One cell of this glass, which learned potentials quenched from the melt and DFT then relaxed. One cell's values scatter about the glass's. Springs kept the hot anions from pairing. So fast a quench leaves more disorder than a real glass has, and the composition may really crystallise or unmix. VASP then calculated the cells in r²SCAN+rVV10 at one k-point, without spin. A cell counts as relaxed if no force is over 0.15 eV/Å. A learned potential proposes how the ions follow a strain or a field, and directions in which it slides are pinned. That can leave one cell's modulus a fifth too high. The moduli are Voigt's averages, an upper bound. Neighbours are counted within 1.32 times the cation's usual distance to its three nearest anions, and their means are over the cations. The mean bond length averages each kind of bond's median. The formation energy is from the elements' crystals and molecules, whose runs had their own cutoff and k-meshes, with no correction. The electrons' responses are plain r²SCAN's. The spectrum is of independent electrons on a finer mesh, with the empty bands raised by HSE06's shift. Tauc's line is fitted where α is 30,000 to 200,000 per cm, and no gap is given where it ends well below the cells' lowest transitions. The index is at 633 nm, from ε∞ in a finite field, with that spectrum's dispersion.", "check_against_measurements": {"summary": "Against measurements on dense films and bulk glasses of oxides and oxynitrides, this method's mean error, and its root-mean-square error in a change, were: density 1% low and 5% (45 cases); Young's modulus 18% low and 21% (29 cases); index 1% high and 3% (34 cases); dielectric constant κ 3% low and 37% (76 cases); Tauc gap 13% low and 23% (31 cases, and 1 with no value). Over amorphous materials of all sorts, they were 1% high and 2% for 50 bond lengths, and 1% high and 13% for 53 coordination numbers. No formation energy or thermal conductivity was compared.", "properties": {"density": {"bar": "met", "least_change_taken_as_resolved": "12%"}, "Young's modulus": {"bar": "missed, with an error in a change of 21% (23% among films), against a bar of 11% and 64% for predicting no change", "least_change_taken_as_resolved": "26%"}, "refractive index": {"bar": "missed, with an error in a change of 4.1% among films, against a bar of 3.5% and 19% for predicting no change", "least_change_taken_as_resolved": "7%"}, "dielectric constant κ": {"bar": "missed, with an error in a change of 37% (45% among films), against a bar of 15% and 90% for predicting no change", "least_change_taken_as_resolved": "57%"}, "Tauc gap": {"bar": "missed, with an error in a change of 23%, against a bar of 9% and 39% for predicting no change", "least_change_taken_as_resolved": "26%"}, "mean bond length": {"bar": "missed, with an error in a change of 2.7% among films, against a bar of 2% and 22% for predicting no change", "least_change_taken_as_resolved": "4%"}, "mean coordination number": {"bar": "missed, with an error in a change of 13% (15% among films), against a bar of 10% and 69% for predicting no change", "least_change_taken_as_resolved": "17%"}}}, "known_limit": "In the comparison with measurements, five of nine films with much La or Zr had a calculated κ of 1.6 to 1.8 times the measured one, though two of LaLuO₃ had a third too little. So a rise in κ that comes from adding either may not be real.", "atoms_in_the_cell": {"Al": 22, "O": 63, "Zr": 15}, "density_g_per_cm3": 4.144, "youngs_modulus_gpa": 155.914, "mean_coordination": 5.27, "mean_bond_length_angstrom": 1.954, "formation_energy_ev_per_atom": -3.405, "static_dielectric_constant": 12.772, "refractive_index": 1.89, "tauc_gap_ev": 5.656, "bulk_modulus_gpa": 125.433, "shear_modulus_gpa": 60.299, "electronic_dielectric_constant": 3.482, "hse06_gap_between_levels_at_gamma_ev": 5.187, "failures": [], "structure_from_the_learned_potential": {"cubic_cell_side_angstrom": 10.609, "positions_angstrom": {"Al": [[7.189, 3.612, 1.042], [9.214, 10.242, 6.103], [7.566, 0.512, 1.076], [6.009, 8.895, 2.346], [8.353, 5.924, 8.778], [4.485, 3.066, 2.662], [5.664, 4.427, 4.471], [8.652, 3.738, 6.077], [4.233, 0.395, 0.897], [2.645, 5.966, 9.109], [8.115, 2.844, 3.448], [10.268, 4.519, 1.554], [0.258, 2.263, 5.689], [2.431, 4.86, 3.248], [2.333, 6.478, 5.529], [5.635, 5.955, 2.18], [1.559, 2.052, 1.336], [0.31, 6.851, 9.907], [8.086, 10.378, 3.742], [0.4, 6.797, 3.525], [10.279, 7.477, 6.797], [5.182, 9.962, 8.459]], "O": [[2.391, 4.768, 5.011], [0.611, 6.923, 5.366], [7.116, 3.38, 4.902], [3.073, 9.705, 1.218], [0.718, 8.206, 2.352], [7.195, 2.106, 0.132], [0.524, 3.314, 0.622], [10.084, 6.081, 0.727], [2.653, 9.954, 4.821], [4.417, 6.784, 1.083], [0.352, 0.543, 0.736], [6.404, 0.371, 7.704], [7.98, 1.226, 2.712], [5.009, 0.361, 4.993], [2.369, 6.719, 3.469], [8.273, 10.479, 10.214], [9.182, 7.016, 3.29], [8.502, 5.533, 5.979], [10.317, 3.446, 6.914], [5.003, 4.947, 6.055], [2.219, 3.168, 8.265], [4.363, 5.755, 9.173], [2.662, 3.261, 2.445], [4.532, 2.873, 4.601], [2.933, 1.683, 0.241], [3.51, 7.734, 6.001], [4.39, 4.893, 3.03], [0.196, 0.559, 6.15], [8.682, 3.85, 2.028], [4.742, 0.389, 9.795], [4.481, 8.451, 3.093], [2.091, 7.271, 10.275], [4.291, 1.309, 2.433], [5.276, 8.258, 8.78], [9.871, 6.693, 8.304], [6.101, 7.731, 5.966], [8.679, 9.629, 1.965], [6.33, 5.084, 0.722], [10.238, 8.469, 10.42], [7.791, 0.505, 5.374], [1.507, 0.385, 8.605], [8.884, 4.352, 9.327], [6.515, 5.874, 3.765], [4.541, 2.332, 7.338], [6.721, 7.488, 1.603], [2.759, 5.809, 7.281], [8.981, 8.402, 6.042], [6.683, 5.993, 8.245], [9.522, 2.84, 4.638], [6.87, 9.068, 3.873], [0.812, 8.6, 7.53], [1.423, 1.084, 2.941], [6.256, 3.23, 2.522], [1.087, 5.279, 9.38], [9.765, 10.073, 4.206], [7.931, 7.065, 10.102], [9.838, 1.769, 9.252], [5.978, 10.288, 1.328], [9.045, 10.429, 7.866], [2.063, 2.207, 5.591], [3.723, 10.296, 7.486], [7.683, 2.683, 7.222], [0.63, 5.091, 2.907]], "Zr": [[8.852, 7.672, 1.229], [7.829, 7.049, 4.901], [0.068, 3.554, 8.984], [0.17, 10.135, 2.469], [5.9, 6.799, 10.136], [6.155, 1.687, 6.082], [4.761, 8.987, 4.982], [1.836, 10.028, 6.746], [10.299, 10.307, 9.504], [2.796, 7.865, 1.613], [3.139, 1.171, 4.13], [3.188, 1.453, 8.842], [4.962, 6.565, 7.251], [3.243, 3.723, 6.542], [7.89, 1.402, 8.824]]}}, "structure_relaxed_by_dft": {"cubic_cell_side_angstrom": 10.597, "positions_angstrom": {"Al": [[7.184, 3.605, 1.037], [9.214, 10.233, 6.085], [7.564, 0.501, 1.074], [5.995, 8.881, 2.351], [8.332, 5.898, 8.762], [4.484, 3.068, 2.643], [5.66, 4.422, 4.459], [8.649, 3.735, 6.066], [4.235, 0.396, 0.893], [2.636, 5.968, 9.105], [8.101, 2.845, 3.44], [10.258, 4.518, 1.553], [0.267, 2.258, 5.678], [2.43, 4.851, 3.245], [2.329, 6.476, 5.511], [5.621, 5.95, 2.18], [1.557, 2.045, 1.328], [0.304, 6.852, 9.897], [8.081, 10.364, 3.729], [0.389, 6.792, 3.53], [10.256, 7.465, 6.8], [5.19, 9.945, 8.438]], "O": [[2.379, 4.759, 5.008], [0.604, 6.927, 5.368], [7.116, 3.383, 4.898], [3.067, 9.7, 1.224], [0.72, 8.19, 2.363], [7.186, 2.094, 0.137], [0.521, 3.311, 0.622], [10.075, 6.077, 0.73], [2.644, 9.946, 4.806], [4.397, 6.767, 1.086], [0.363, 0.543, 0.724], [6.402, 0.376, 7.691], [7.975, 1.228, 2.707], [5.003, 0.369, 4.983], [2.376, 6.711, 3.489], [8.275, 10.464, 10.197], [9.167, 7.005, 3.287], [8.496, 5.532, 5.985], [10.31, 3.442, 6.899], [4.993, 4.95, 6.035], [2.21, 3.166, 8.263], [4.349, 5.735, 9.165], [2.657, 3.257, 2.435], [4.535, 2.873, 4.589], [2.937, 1.682, 0.237], [3.482, 7.744, 6.005], [4.379, 4.888, 3.028], [0.211, 0.551, 6.145], [8.676, 3.851, 2.028], [4.746, 0.371, 9.781], [4.467, 8.439, 3.099], [2.091, 7.277, 10.262], [4.296, 1.314, 2.424], [5.265, 8.244, 8.763], [9.843, 6.68, 8.303], [6.085, 7.722, 5.965], [8.658, 9.622, 1.963], [6.308, 5.067, 0.72], [10.218, 8.459, 10.422], [7.784, 0.503, 5.362], [1.528, 0.383, 8.578], [8.868, 4.333, 9.328], [6.507, 5.873, 3.761], [4.539, 2.339, 7.329], [6.701, 7.477, 1.602], [2.753, 5.809, 7.275], [8.968, 8.397, 6.041], [6.663, 5.967, 8.238], [9.518, 2.83, 4.624], [6.866, 9.051, 3.872], [0.781, 8.6, 7.56], [1.415, 1.094, 2.936], [6.26, 3.235, 2.531], [1.079, 5.284, 9.366], [9.761, 10.057, 4.199], [7.92, 7.031, 10.093], [9.843, 1.756, 9.228], [5.968, 10.273, 1.333], [9.035, 10.426, 7.847], [2.069, 2.209, 5.586], [3.742, 10.278, 7.454], [7.688, 2.681, 7.208], [0.63, 5.091, 2.906]], "Zr": [[8.83, 7.66, 1.227], [7.812, 7.05, 4.902], [0.077, 3.543, 8.977], [0.178, 10.124, 2.458], [5.883, 6.786, 10.124], [6.152, 1.692, 6.068], [4.746, 8.986, 4.987], [1.848, 9.991, 6.738], [10.304, 10.285, 9.466], [2.788, 7.859, 1.627], [3.138, 1.183, 4.121], [3.202, 1.455, 8.827], [4.945, 6.554, 7.251], [3.237, 3.732, 6.543], [7.886, 1.396, 8.814]]}}, "run_times": ["melt and quench on the learned potential PET-MAD-S 1.6 (with VASP's single points, to correct its pressure), 6 runs (97 to 100 atoms): 4,311 to 6,505 s each on 4 vCPUs (AMD EPYC).", "r²SCAN+rVV10 relaxation in VASP, 6 runs (97 to 100 atoms): 360 to 497 s each on 16 vCPUs (AMD EPYC).", "r²SCAN response to a field in VASP, 4 runs (97 to 100 atoms): 655 to 1,665 s each on 16 vCPUs (AMD EPYC, Intel Xeon).", "r²SCAN+rVV10 force constants in VASP, 4 runs (97 to 100 atoms): 388 to 711 s each on 16 vCPUs (AMD EPYC).", "r²SCAN+rVV10 elastic constants in VASP, 6 runs (97 to 100 atoms): 600 to 1,124 s each on 16 vCPUs (AMD EPYC, Intel Xeon).", "HSE06 levels in VASP, 4 runs (97 to 100 atoms): 136 to 235 s each on 16 vCPUs (AMD EPYC).", "r²SCAN optical spectrum in VASP, 4 runs (97 to 100 atoms): 742 to 941 s each on 16 vCPUs (AMD EPYC, Intel Xeon)."]}